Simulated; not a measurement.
{"formula": "Sc5SbS4", "space_group": "Immm", "property": "Mössbauer parameters", "of": {"nucleus": "121Sb"}, "method": {"name": "r²SCAN", "program": "dft", "known_error": "In our tests its isomer shifts missed 16 measured ones by 0.5 mm/s on average, and its quadrupole couplings missed 83 measured ones of various elements, three of them Sb's, by 10% in the median."}, "notes": ["The parameters are for atoms at rest. Velocities are for the γ ray of 37.13 keV. The coupling is eQVzz, for the ground level's tabulated quadrupole moment Q of −543 mb (Stone, IAEA, INDC(NDS)-0833, 2021).", "The isomer shift is against InSb, from the density at the nucleus by a straight line that is fitted to the measured shifts of 16 sites. In our tests that line put InSb itself at +0.47 mm/s, and not at zero. How well it ranks similar crystals hasn't been tested.", "Spin–orbit coupling is left out, which can move the gradients at and beside Sb. In our tests it moved some heavy elements' by next to nothing, and Bi's in Bi₂Se₃ by over half."], "structure": {"cell": {"a": 3.765, "b": 5.403, "c": 18.924}, "sites": [["Sc", "2a", 0, 0, 0], ["Sc", "4i", 0, 0, 0.1996], ["Sc", "4i", 0, 0, 0.3869], ["Sb", "2d", 0.5, 0, 0.5], ["S", "4j", 0.5, 0, 0.1017], ["S", "4j", 0.5, 0, 0.2947]], "relaxed_in": "r²SCAN", "starting_structure": "a calculated one from the Alexandria database"}, "values": {"sites": {"Sb": {"isomer_shift_mm_per_s": 1.48, "quadrupole_coupling_mm_per_s": 3.15, "Vzz_1e21_V_per_m2": -7.19, "asymmetry": 0.45, "Vzz_axis": "along b (towards a neighbouring Sc)"}}}, "ground_state": {"method": "r²SCAN", "program": "dft", "energy_above_hull_meV_per_atom": 77, "magnetic_order": "none"}, "notes_on_the_results": {"notes": ["By Löwdin's projections, Sb's valence shell holds 1.55 s and 4.10 p electrons, of which the p orbital along the axis of Vzz holds 1.38 electrons, and the two across it 1.36 each on average. These counts move charge from anions to cations, so they compare only between sites with like neighbours, and to about 0.03 electron. In our tests an imbalance of under 0.2 electron followed the gradient poorly. In a few test crystals an s electron was worth about −19 mm/s of shift, and a p electron +1."]}, "run_times": {"this_property": ["r²SCAN single point with electric field gradients, 2 runs (10 atoms): 13 s (960 k-points) and 24 s (2,160 k-points) on 16 vCPUs (AMD EPYC).", "r²SCAN single point (10 atoms, 480 k-points): 27 s on 4 vCPUs (AMD EPYC).", "Together these used 12 vCPU-minutes."]}}